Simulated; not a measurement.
{"property": "capture of carriers at a defect's level", "host": "monoclinic HfO₂", "formula": "HfO2", "space_group": "P2_1/c", "defect": "Zr on a site of Hf next to an interstitial O", "symbol": "Zr_Hf–O_i", "level": "(+2/+1)", "series": ["Capture at the levels of Zr_Hf–O_i in monoclinic HfO₂", "Capture at the (+2/+1) level of Zr_Hf in monoclinic HfO₂, alone and with a neighbouring defect", "Capture at the (+2/+1) level of O_i in monoclinic HfO₂, alone and with a neighbouring defect"], "method": "Every value is calculated by DFT, and not measured, in our plane-wave PAW DFT code. Each is under its method's name: the screened hybrid HSE06; DD-r²SCAN, which is r²SCAN with a share of 1/ε∞ = 0.22 of unscreened exact exchange; the middle-range hybrid HISS; or plain r²SCAN, whose gap is too narrow. The cell has 144 sites, on r²SCAN's lattice, with one mean-value k-point and smooth cutoffs centred on 510 eV (HSE06 and HISS) and 540 eV (DD-r²SCAN and r²SCAN). Each charge's start came from a search of many sites, shapes and spins in r²SCAN and HSE06, on an earlier build. HSE06 relaxed those starts. To find two states that a downhill path joins, one charge's structure is then given the other charge and relaxed. Each method relaxed both states at those spins, and followed each along the line through the minima, with closed shells kept unpolarised. Lower electronic states were searched for at both minima's structures, and not at the other points. The points take a looser SCF tolerance than the default, which moved a test's energy by under 0.2 meV. Where the carrier leaves its orbital on the defect, the difference of the two curves is extended as a straight line. Levels have Kumagai and Oba's correction (Phys. Rev. B 89, 195205), and count from that method's own band edges. The ions beyond the cell are added, as a second vibration that a point charge displaces, to the relaxation energies, Huang–Rhys factors, light, barriers and cross-sections. Cross-sections follow Alkauskas, Yan and Van de Walle (Phys. Rev. B 90, 075202), on each method's anharmonic curves. All take HSE06's electron–phonon coupling with the bands within 26 meV of the edge, uncorrected for the cell's charge, and a point charge's Sommerfeld factor at HSE06's harmonic mean mass. That analysis is by our own code. There is no spin–orbit coupling, dispersion term, vibrational entropy or narrowing of the gap by vibrations.", "lab_check": {"result": "This kind missed most of the marks that were set before it was compared with measurements. Only its levels passed. The figures are HSE06's, mostly for Si, Ge and GaN, and no gate oxide or silicon nitride was checked.", "levels": "Passed in HSE06 and DD-r²SCAN, and missed in the other two. 55 of 57 were found, and missed by 0.13 eV on average (10% of the gap), and by up to 0.67. DD-r²SCAN's missed by 0.13, HISS's by 0.18 and r²SCAN's by 0.28. Differences within a host missed by 0.14 eV, which is 90% of their mean size, though those over 0.2 eV had the right sign in 93% of pairs. The only three in oxides (Ga₂O₃ and ZnO) were all about 0.4 eV too shallow (34 to 71% of their depth). HSE06's gaps of GaN and AlN are 8% too narrow, and the other hybrids' 5 to 16% too wide. Oxides' gaps may be further off.", "relaxation_energies": "Missed. 20 were too large by 0.17 eV on average (53% of the measured mean), as an offset and not a factor, and the other hybrids' were larger still. In GaN about 0.07 eV of that comes from how the measured ones are defined. Changes within a host were good to 28%, and those over 0.1 eV had the right sign in 96% of pairs. Ten phonon energies were 37% too low, largely as they leave out the ions beyond the cell.", "light": "Missed. All 16 energies were too low, by 0.45 eV on average (17%; DD-r²SCAN's missed by 12% and HISS's by 11%) and by up to 1.3 in ZnO, though changes over 0.2 eV within a host all had the right sign. Ten widths in GaN were within 11% on average, but their order was unreliable.", "cross_sections": "Missed badly. 30 of 44 got a value. The 16 that release under three times their relaxation energy were off by a median factor of 10, and by up to 10⁵. The other 14 were off by a median factor of about 6,000, and by up to 10¹⁰ or more, nearly all too low, as were all 7 at attractive centres.", "barriers": "Missed. The cross-sections' own had a value for only 11, which missed by 0.02 eV on average, or as much as their size. Of the 16 classical barriers on the curves, 8 were under 0.1 eV, and the rest were 0.12 to 2.3 eV. So a high barrier or a small cross-section here doesn't show that the real capture is slow."}, "known_error": "A random sample, of 69 levels of 25 defects, was repeated in HSE06 in a cell about twice as large, at one k-point. In gaps over 2 eV the levels moved by 0.3% of the gap on average, the relaxation energies by 1.5% of their mean and the barriers by 5% of theirs. In narrower gaps those were 1.3%, 7% and 27%, the last mostly in a few cases. Cross-sections typically moved under twofold, but at worst by over 10⁵ (in Ge). By the later, fuller set of those repeats, about one in nine distances between the minima, and one in seven Huang–Rhys factors, moved by 10% or more. Searching 26 crossings in all coordinates changed their barriers by about 20% of their mean, and lowered 5 by over 0.1 eV. In a small cell, VASP's HSE06 repeated 172 sums of the two relaxation energies to 0.3% of their mean in the wider gaps, and to 0.5% in the narrower. In one more it ended in another electronic state, and was 55% higher. A barrier that rests on an extended curve is rough. Searching 61 defects again, with three times the random moves, found a lower state at 7 of their 183 stable charges (4%).", "definitions": "Q is the mass-weighted distance along the straight line from the higher charge's minimum (x = 0) to the lower's (x = 1). A charge's relaxation energy is its energy at the other's structure above its own minimum. Its phonon energy is from the cell's curvature along Q about that minimum, and its Huang–Rhys factor counts the phonons in its relaxation. A barrier on the curves is the least classical energy at which the two states meet, with the carrier at its band's edge. Tunnelling or a crossing off the line can make a real activation energy far lower, and a repulsive centre's field adds to it. Marcus's is (released − λ)²/4λ, for the mean relaxation energy λ, where the two are within twofold. A capture is inverted if it releases more than the final charge's relaxation energy. Light's energies are vertical ones, between the level and that band's edge. They're given where they lie in the gap and both charges keep the carrier on the defect, and don't show that it glows. A width is at half height, for a Gaussian. It takes one vibration along the line for all those in the cell, and so is narrower than they would give wherever soft and stiff ones both take part. A cross-section is for direct capture by many phonons alone, into one final structure, and is the coefficient over √(3kT/m), with the density-of-states mass. It leaves out capture through excited or hydrogen-like states, other vibrations, Auger capture and light, so a real one can be far larger. The carrier is taken to be in its band, though many oxides trap holes by themselves. A host's atom between the sites, with an empty site beside it, has sometimes just swung aside by about 1 Å, with its bonds whole. A small v is a vacancy.", "notes_with_values_in_HSE06_unless_they_name_another_method": ["In this host HSE06 traps a hole with no defect, about 0.11 eV from its band's edge. So a defect binds one only by as much as its level is deeper than that.", "Some of these results are doubtful; see the notes after them."], "band_gap_eV": {"HSE06": 5.72, "DD-r²SCAN": 6.58, "HISS": 6.58, "r²SCAN": 4.59}, "level_above_valence_band_eV": {"HSE06": 0.92, "DD-r²SCAN": 1.2, "HISS": 1.46, "r²SCAN": 0.0}, "distance_between_the_minima_u½Å": {"HSE06": 4.9, "DD-r²SCAN": 4.92, "HISS": 5.15, "r²SCAN": 4.61}, "longest_move_of_an_atom_Å": {"HSE06": 0.51, "DD-r²SCAN": 0.51, "HISS": 0.54, "r²SCAN": 0.47}, "part_of_each_relaxation_energy_from_ions_beyond_the_cell_eV": 0.28, "states": [{"charge": 2, "net_spin_μB": 0, "structure_in_HSE06": "One O lies between the sites, with 2 O at 1.42 to 1.44 Å and 2 Hf at 2.29 to 2.62 Å. One Zr lies on a 7-fold site of Hf, with 7 O at 2.04 to 2.43 Å. Those two atoms are 3.04 Å apart.", "relaxation_energy_eV": {"HSE06": 1.63, "DD-r²SCAN": 1.73, "HISS": 2.25, "r²SCAN": 0.73}, "phonon_energy_meV": {"HSE06": 50, "DD-r²SCAN": 50, "HISS": 57, "r²SCAN": 38}, "Huang_Rhys_factor": {"HSE06": 30.0, "DD-r²SCAN": 32.0, "HISS": 38.0, "r²SCAN": 15.0}}, {"charge": 1, "net_spin_μB": 1, "structure_in_HSE06": "One O lies between the sites, with 1 O at 1.36 Å, 2 Hf at 2.17 to 2.60 Å and 1 Zr at 2.76 Å. One Zr lies on a 7-fold site of Hf, with 8 O at 2.04 to 2.76 Å. Those two atoms are 2.76 Å apart.", "relaxation_energy_eV": {"HSE06": 3.99, "DD-r²SCAN": 4.1, "HISS": 4.53, "r²SCAN": 3.36}, "phonon_energy_meV": {"HSE06": 27, "DD-r²SCAN": 27, "HISS": 28, "r²SCAN": 26}, "Huang_Rhys_factor": {"HSE06": 140.0, "DD-r²SCAN": 140.0, "HISS": 160.0, "r²SCAN": 120.0}}], "electron_capture": {"reaction": "Zr_Hf–O_i(+2) + e⁻ → Zr_Hf–O_i(+1)", "centre": "attractive", "energy_released_eV": {"HSE06": 4.8, "DD-r²SCAN": 5.38, "HISS": 5.12, "r²SCAN": 4.59}, "barrier_rests_on_an_extended_curve_in": "HSE06, HISS and r²SCAN", "barrier_on_the_curves_eV": {"HSE06": "0.1 to 0.6, by where the extension begins", "DD-r²SCAN": "not found, as the level stops moving", "HISS": "0.0 to 0.5, by where the extension begins", "r²SCAN": "0.2 to 0.3, by where the extension begins"}, "emitted_light_eV": {"HSE06": 0.81, "DD-r²SCAN": 1.27, "HISS": 0.59, "r²SCAN": 1.23}, "its_width_at_0_K_eV": {"r²SCAN": 0.83}, "no_cross_section": "The curves give none."}, "hole_capture": {"reaction": "Zr_Hf–O_i(+1) + h⁺ → Zr_Hf–O_i(+2)", "centre": "repulsive", "energy_released_eV": {"HSE06": 0.92, "DD-r²SCAN": 1.2, "HISS": 1.46, "r²SCAN": 0.0}, "absorbed_light_that_frees_the_carrier_eV": {"HSE06": 4.91, "DD-r²SCAN": 5.31, "HISS": 5.99, "r²SCAN": 3.35}, "doubts_on_the_cross_section": "The coupling was taken at a minimum beyond the stretch over which the curves follow one orbital, so it may be another orbital's.", "direct_multiphonon_cross_section_at_300_K_cm²": {"HSE06": 4.2e-20, "DD-r²SCAN": 1.3e-18, "HISS": 4.8e-20, "r²SCAN": 6.1e-23}, "its_range_among_the_hybrids_in_decades": 1.5, "in_HSE06": {"coupling_eV_per_u½Å": 0.019, "coupling_taken_at": "Zr_Hf–O_i(+2)", "Sommerfeld_factor_at_300_K": 0.0014, "coefficient_at_300_K_cm³_per_s": 2.8e-13, "cross_section_cm²": {"150 K": 1e-22, "450 K": 6.2e-19}, "its_activation_energy_near_300_K_eV": 0.19}}, "agreement_between_methods": {"the_level_lies": {"in the gap's lower half": "HSE06, DD-r²SCAN and HISS", "outside the gap": "r²SCAN"}, "the_electron's_capture_is": {"inverted": "HSE06, DD-r²SCAN, HISS and r²SCAN"}, "the_hole's_capture_is": {"not inverted": "HSE06, DD-r²SCAN, HISS and r²SCAN"}, "range_of_λ_among_the_hybrids_as_percent_of_its_mean": 19}, "atoms_in_HSE06": {"orbital_that_takes_the_carrier": "By Löwdin's projections at x = 0.4 and one k-point, which can make like atoms differ, it has 39% on O1 (mostly p), 36% on O3 (mostly p) and 8% on O2 (mostly p), and 1% on the half of the atoms that is furthest from the defect.", "bonds_and_near_distances_that_change_most_Å_from_+2_to_+1": ["O3–O1 1.437 → 2.210", "O1–Zr1 3.043 → 2.760", "Hf3–O3 2.291 → 2.062", "Hf4–O3 2.340 → 2.129", "O12–Hf3 2.084 → 2.218", "Hf1–O1 2.285 → 2.167"], "columns": "atom | place at x = 0, in Å from the defect's middle | move to x = 1, in Å | moments at x = 0 and 1, in μB | Bader charges likewise", "nearest_atoms": ["O1 | -0.64 -1.12 -0.82 | 0.11 0.26 0.15 | 0.00 0.52 | -0.14 -0.32", "Zr1 | 0.64 1.12 0.82 | 0.01 0.02 0.02 | 0.00 0.00 | 2.73 2.73", "O2 | -0.30 0.20 -1.23 | 0.04 0.16 0.03 | 0.00 0.17 | -0.69 -0.64", "O3 | -0.67 -1.99 -1.96 | 0.11 -0.37 -0.34 | 0.00 0.17 | -0.72 -1.26", "O4 | -0.57 -0.38 1.49 | -0.03 0.07 0.07 | 0.00 0.10 | -1.33 -1.29", "O5 | 1.27 2.53 2.17 | 0.01 0.03 0.00 | 0.00 0.00 | -1.39 -1.39", "O6 | -1.09 2.14 0.38 | -0.01 0.02 0.02 | 0.00 0.01 | -1.35 -1.35", "O7 | 2.12 -0.05 -0.28 | -0.03 -0.02 0.02 | 0.00 0.00 | -1.40 -1.41", "O8 | 1.76 0.02 2.37 | 0.00 0.01 0.01 | 0.00 0.00 | -1.40 -1.40", "O9 | 1.68 2.59 -0.46 | 0.00 0.00 0.00 | 0.00 0.00 | -1.41 -1.41", "Hf1 | 1.35 -1.15 -1.96 | -0.17 -0.09 0.00 | 0.00 0.00 | 2.74 2.76", "O10 | -1.14 -3.11 0.49 | 0.06 0.07 -0.05 | 0.00 0.00 | -1.34 -1.35", "Hf2 | -2.27 -1.52 1.18 | 0.02 0.02 -0.02 | 0.00 0.00 | 2.79 2.78", "O11 | -2.96 -0.02 -0.23 | -0.01 0.02 0.01 | 0.00 0.00 | -1.40 -1.40", "Hf3 | -1.93 -3.81 -1.37 | 0.09 0.09 -0.06 | 0.00 0.00 | 2.77 2.78", "Hf4 | -1.43 -1.45 -4.11 | 0.03 -0.09 0.03 | 0.00 0.00 | 2.77 2.78", "O12 | -2.94 -5.23 -0.23 | 0.01 0.01 0.00 | 0.00 0.00 | -1.39 -1.41"]}, "curves_in_HSE06": {"columns": "x | Q in u½Å | the cell's energy in eV above its own minimum, of Zr_Hf–O_i(+2) | of Zr_Hf–O_i(+1). Brackets mark a point that the curve leaves out, as one charge's electrons are changing their state there or before it, and a dash one that wasn't obtained.", "points": ["-0.44 | -2.14 | 2.670 | –", "-0.35 | -1.71 | 1.451 | –", "-0.25 | -1.22 | 0.621 | –", "-0.19 | -0.94 | 0.332 | (4.578)", "0.00 | 0.00 | 0.000 | (3.703)", "0.20 | 0.98 | 0.185 | 2.148", "0.40 | 1.96 | 0.520 | 1.008", "0.60 | 2.94 | 0.834 | 0.380", "0.80 | 3.92 | 1.100 | 0.084", "1.00 | 4.90 | 1.347 | 0.000", "1.25 | 6.14 | (1.684) | 0.121", "1.56 | 7.67 | (2.243) | 0.599", "1.86 | 9.14 | (3.030) | 1.399", "2.18 | 10.68 | – | 2.600"]}, "host_crystal": {"primitive_cell_Å": ["5.1136 0.0000 -0.0068", "0.0000 5.1816 0.0000", "-0.8647 0.0000 5.2237"], "supercell_matrix": [[-1, 2, -1], [1, 2, 1], [2, -1, -1]], "nearest_image_Å": 12.4, "means_over_directions_in_r²SCAN": {"optical_permittivity": 4.55, "static_permittivity": 17.6, "mean_longitudinal_optical_phonon_meV": 83}, "masses_of_one_band_and_valley_in_HSE06": {"electron": {"density_of_states": 1.6, "harmonic_mean": 1.3}, "hole": {"density_of_states": 3.1, "harmonic_mean": 2.7}}}, "notes_on_the_results": {"notes_with_values_in_HSE06_unless_they_name_another_method": ["At the other charge's structure Zr_Hf–O_i(+2) has a lower electronic state than the one whose values are given: by 0.22 eV in HSE06 (net spin 2 μB), 0.29 eV in DD-r²SCAN (net spin 2 μB), 0.34 eV in HISS (net spin 0 μB) and 0.15 eV in r²SCAN (net spin 0 μB).", "Zr_Hf–O_i(+1) is never the lowest charge (a negative U), by at least 0.01 eV: +2 and 0 are equal at 0.91 eV from the valence band's edge.", "In HSE06, DD-r²SCAN and HISS the carrier changes its orbital on the defect between the minima. The curves keep to one orbital, so barriers beyond that change are less sure.", "In DD-r²SCAN the level stops moving along the line before it reaches the conduction band. An excited state, which an extended curve may follow, or other motions could still take it there, so this doesn't show that electrons are captured slowly.", "In r²SCAN the level lies outside the gap, so one of the two charges would give up its carrier to a band.", "In r²SCAN the relaxation energy of Zr_Hf–O_i(+2) is from a calculated point that the curves leave out, where the carrier has partly spread. The extended curve passes above it, at 0.85 eV, since the spreading lowers that point and the extension can overshoot."]}, "run_times": ["HSE06 relaxation and search for lower electronic states in our DFT code, 3 runs (145 atoms): 32 to 43 s each on one H100.", "HSE06 in our DFT code: both charges' relaxations, the points of both curves, and the searches for lower electronic states (145 atoms): 268 s on one H100.", "HSE06 relaxation of the perfect supercell, and band edges in the primitive cell, in our DFT code (144 atoms): 19 s on one H200.", "HSE06 electron–phonon couplings with the band edges in our DFT code (145 atoms): 68 s on one H100.", "DD-r²SCAN in our DFT code: both charges' relaxations, the points of both curves, and the searches for lower electronic states (145 atoms): 387 s on one H100.", "DD-r²SCAN relaxation of the perfect supercell, and band edges in the primitive cell, in our DFT code (144 atoms): 17 s on one H200.", "HISS in our DFT code: both charges' relaxations, the points of both curves, and the searches for lower electronic states (145 atoms): 338 s on one H100.", "HISS relaxation of the perfect supercell, and band edges in the primitive cell, in our DFT code (144 atoms): 49 s on one H200.", "r²SCAN in our DFT code: both charges' relaxations, the points of both curves, and the searches for lower electronic states (145 atoms): 1,499 s on 32 vCPUs (AMD EPYC 9755).", "r²SCAN relaxation of the perfect supercell, and band edges in the primitive cell, in our DFT code (144 atoms): 20 s on 32 vCPUs (AMD EPYC)."]}